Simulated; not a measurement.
{"formula": "LiCdInCl6", "space_group": "P-31c", "property": "electric field gradients and quadrupole couplings", "method": {"name": "r²SCAN", "program": "dft", "known_error": "In our tests on 74 crystals, 83 quadrupole couplings of various elements lay typically 10% from the measured ones, and within 25% four times in five, though small ones can be far off."}, "notes": ["The gradients are for atoms at rest. Vzz is the tensor's principal value of largest size. A coupling is the size of eQVzz/h, for the isotope's tabulated quadrupole moment Q (Stone, IAEA, INDC(NDS)-0833, 2021).", "Spin–orbit coupling is left out, which can move the gradients at and beside In. In our tests it moved some heavy elements' by next to nothing, and Bi's in Bi₂Se₃ by over half.", "The remaining notes are on the crystal's structure and ground state.", "The gap of a halide in r²SCAN is typically 25 to 35% too narrow, by our tests."], "values": {"sites": {"Li": {"Vzz_1e21_V_per_m2": -0.012, "asymmetry": 0.0, "isotope": "7Li", "quadrupole_coupling_size_MHz": 0.011, "highest_NQR_line_MHz": 0.006}, "Cd": {"Vzz_1e21_V_per_m2": -0.24, "asymmetry": 0.0}, "In": {"Vzz_1e21_V_per_m2": 0.47, "asymmetry": 0.0, "isotope": "115In", "quadrupole_coupling_size_MHz": 8.79, "highest_NQR_line_MHz": 1.47}, "Cl": {"Vzz_1e21_V_per_m2": 13.2, "asymmetry": 0.74, "Vzz_axis": "at 18° to its shortest bond (to In)", "isotope": "35Cl", "quadrupole_coupling_size_MHz": 26.1, "highest_NQR_line_MHz": 14.2}}}, "structure": {"cell": {"a": 6.396, "c": 11.664}, "sites": [["Li", "2c", "1/3", "2/3", 0.25], ["Cd", "2b", 0, 0, 0], ["In", "2d", "2/3", "1/3", 0.25], ["Cl", "12i", 0.0013, 0.3452, 0.6275]], "relaxed_in": "r²SCAN", "starting_structure": "a calculated one from the Alexandria database"}, "ground_state": {"method": "r²SCAN", "program": "dft", "energy_above_hull_meV_per_atom": 27, "magnetic_order": "none"}, "notes_on_the_results": {"notes": ["By Löwdin's projections, Cl's p orbital along the axis of Vzz holds 1.72 electrons, and the two across it 1.92 each on average. These counts move charge from anions to cations, so they compare only between sites with like neighbours, and to about 0.03 electron. In our tests such counts followed large changes of a gradient, but not always those of about 10%."]}, "run_times": {"this_property": ["r²SCAN single point with electric field gradients (18 atoms, 144 k-points): 31 s on 4 vCPUs (Intel Xeon).", "r²SCAN single point (18 atoms, 144 k-points): 50 s on 4 vCPUs (Intel Xeon).", "Together these used 5.4 vCPU-minutes."]}}